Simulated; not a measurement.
{"material": "TaB on H-terminated diamond(001)", "family": "contacts to diamond", "design": {"semiconductor": "diamond", "face": "(001)", "contact": "TaB", "termination": "H"}, "name": "TaB on H-terminated diamond(001)", "semiconductor": "diamond", "semiconductor_face": "(001)", "contact": "TaB", "contact_structure": "relaxed from COD 2310099", "contact_space_group": "Cmcm", "spin": "none, so any magnetic order is left out", "terminating_element": "H", "segregated_element": null, "method": "Periodic cells of alternating semiconductor and contact, each with two interfaces and its own orientation of the contact, which takes the strain. The learned potential PET-MAD chose each cell's endings and arrangement. Our DFT code then relaxed all but the semiconductor's middle in r²SCAN (PAW, 480 eV). A barrier joins r²SCAN's Fermi level to the bulk's HSE06 band edges through the electrostatic potential in that middle, with spin–orbit coupling in the valence edge. It and the interface energy are means of the cell's two interfaces. The interface energy is against the bulk semiconductor and the strained contact, whose strain energy is the learned potential's, at the chemical potentials given, which are in the middle of any range that is left free, and against the pure element for any added atoms. That with no reservoir has each cell at the potentials that favour it least, of those that the two crystals allow. A relaxation has settled once its forces are under 0.12 eV/Å and the next step promises under 0.03 eV, or once they are under 0.35 eV/Å and two steps have gained under 0.03 eV.", "check_against_measurements": {"summary": "This method failed its comparison with measurements on such contacts. Against published hole barriers of 38 contacts on bare or terminated diamond, it was 0.62 eV off (root mean square), and 0.31 eV too high on average. The difference between two contacts or terminations was 0.66 eV off, which ties with the 0.67 eV of predicting none. Compounds and interface energies are unchecked. That comparison came before terminated faces were made to keep their order, and a rerun of most of those cases was no better. The calculated gap is 5.30 eV, against a measured 5.47 (as quoted by Baumann and Nemanich, Journal of Applied Physics 83, 2072, 1998). So these values are this method's, and aren't known to be a real contact's.", "properties": {}}, "notes": ["with one cell, the barrier is that of the arrangement found, and another search could give a different one", "every interface is clean and at 0 K; the search lets the outer 3 to 4 Å of each crystal mix, which for a reactive metal can take up most or all of the contact, as that may be only 11 Å thick", "the search is short and can miss the lowest arrangement, and the barriers have no image lowering or band bending", "the k-mesh is shifted to leave out the zone's centre, so states at a band's very edge aren't sampled; a negative barrier means that the Fermi level lies in the band, and its size is rough", "VASP supplied the band edges' small steps from the k-mesh to the true extrema, and the spin–orbit shift", "each face has one terminating atom for each of its outer atoms, and the search favoured arrangements that keep that layer on it under the contact"], "caution": "Some of these results are doubtful; see the notes after them.", "electron_barrier_eV": 4.9, "hole_barrier_eV": 0.4, "hse06_band_gap_eV": 5.3, "interface_energy_J_per_m2": 3.39, "interface_energy_with_no_reservoir_J_per_m2": 3.39, "values_are": "means over the cells", "cells_without_a_result": 0, "barrier_standard_error_eV": 0.14, "barrier_standard_error_is": "from the 0.14 eV by which such a contact's cells usually scatter", "chemical_potentials_against_the_elements_eV": {"C": 0.0, "Ta": -0.88, "B": -0.88}, "cells": [{"contact_face": "(010)", "contact_strains_percent": [0.9, -2.9], "area_angstrom2": 50.7, "formula": "C184H16B30Ta30", "electron_barrier_eV": 4.9, "hole_barrier_eV": 0.4, "interface_energy_J_per_m2": 3.39, "k_mesh": [4, 4, 1], "largest_force_eV_per_angstrom": 0.322, "relaxation_settled": true, "thickest_mixed_layer_angstrom": 0.0, "contact_atoms": 60, "contact_atoms_over_3.6_angstrom_from_the_semiconductors": 60, "structure_from_the_learned_potential": {"lattice_angstrom": [[5.035, 5.035, 0.0], [-5.035, 5.035, 0.0], [0.335, -1.772, 38.73]], "species": ["Ta", "Ta", "Ta", "Ta", "Ta", "Ta", "Ta", "Ta", "Ta", "Ta", "B", "B", "B", "B", "B", "H", "H", "H", "H", "H", "H", "H", "H", "C", "C", "C", "C", "C", "C", "C", "C", "C", "C", "C", "C", "C", "C", "C", "C", "C", "C", "C", "C", "C", "C", "C", "C", "C", "C", "C", "C", "C", "C", "C", "C", "C", "C", "C", "C", "C", "C", "C", "C", "C", "C", "C", "C", "C", "C", "C", "C", "C", "C", "C", "C", "C", "C", "C", "C", "C", "C", "C", "C", "C", "C", "C", "C", "C", "C", "C", "C", "C", "C", "C", "C", "C", "C", "C", "C", "C", "C", "C", "C", "C", "C", "C", "C", "C", "C", "C", "C", "C", "C", "C", "C", "C", "C", "C", "C", "C", "C", "C", "C", "C", "C", "C", "C", "C", "C", "C", "C", "C", "C", "C", "C", "C", "C", "C", "C", "C", "C", "C", "C", "C", "C", "C", "C", "C", "C", "C", "C", "C", "C", "C", "C", "C", "C", "C", "C", "C", "C", "C", "C", "C", "C", "C", "C", "C", "C", "C", "C", "C", "C", "C", "C", "C", "C", "C", "C", "C", "C", "C", "C", "C", "C", "C", "C", "C", "C", "C", "C", "C", "C", "C", "C", "C", "C", "C", "C", "C", "C", "C", "C", "C", "C", "C", "C", "H", "H", "H", "H", "H", "H", "H", "H", "B", "B", "B", "B", "B", "Ta", "Ta", "Ta", "Ta", "Ta", "Ta", "Ta", "Ta", "Ta", "Ta", "B", "B", "B", "B", "B", "B", "B", "B", "B", "B", "Ta", "Ta", "Ta", "Ta", "Ta", "Ta", "Ta", "Ta", "Ta", "Ta", "B", "B", "B", "B", "B", "B", "B", "B", "B", "B"], "cartesian_positions_angstrom": [[-2.072, 5.304, -15.926], [-1.066, 8.325, -15.925], [0.949, 4.297, -15.926], [1.956, 7.318, -15.925], [-0.058, 1.276, -15.924], [1.957, 2.282, -14.042], [-4.088, 4.297, -14.039], [-1.065, 3.29, -14.041], [2.963, 5.305, -14.037], [-0.057, 6.311, -14.03], [-2.075, 5.301, -13.601], [0.95, 4.294, -13.602], [-1.068, 8.324, -13.599], [1.955, 7.319, -13.598], [-0.06, 1.276, -13.594], [2.528, 6.267, -10.725], [0.011, 3.802, -10.723], [-2.515, 3.79, -10.712], [-0.0, 8.838, -10.72], [-2.519, 6.257, -10.721], [0.01, 1.226, -10.722], [0.008, 6.259, -10.726], [2.518, 3.8, -10.721], [2.519, 5.842, -9.718], [0.002, 4.222, -9.716], [-2.516, 4.22, -9.711], [0.004, 0.805, -9.714], [2.517, 4.224, -9.716], [-2.513, 5.835, -9.715], [0.003, 9.263, -9.714], [0.005, 5.838, -9.716], [-3.776, 3.866, -8.904], [-1.256, 3.868, -8.902], [3.779, 6.192, -8.905], [1.261, 6.2, -8.905], [-1.256, 6.191, -8.905], [-3.772, 6.194, -8.906], [3.779, 3.872, -8.904], [1.261, 3.868, -8.904], [1.26, 7.55, -8.093], [-1.258, 2.513, -8.096], [-1.261, 7.546, -8.1], [1.26, 2.514, -8.1], [-1.257, 5.03, -7.913], [3.779, 5.032, -7.913], [-3.774, 5.031, -7.914], [1.26, 5.033, -7.915], [-2.516, 2.513, -7.17], [-0.001, 7.548, -7.172], [-2.518, 7.552, -7.172], [0.003, 2.518, -7.169], [2.522, 5.036, -7.067], [-2.515, 5.03, -7.069], [-5.034, 5.032, -7.066], [-0.0, 5.032, -7.068], [-2.519, 6.304, -6.231], [2.517, 3.76, -6.231], [0.002, 6.304, -6.228], [-2.517, 3.759, -6.228], [-0.0, 8.794, -6.23], [2.518, 6.307, -6.226], [-0.004, 1.271, -6.23], [-0.004, 3.764, -6.226], [-1.258, 6.304, -5.34], [1.255, 1.269, -5.341], [1.258, 3.765, -5.34], [-1.259, 3.758, -5.334], [-1.259, 1.277, -5.337], [1.258, 8.794, -5.34], [-1.26, 8.796, -5.341], [1.26, 6.308, -5.336], [-1.258, 5.033, -4.453], [1.258, 5.035, -4.451], [3.777, 5.036, -4.458], [-3.777, 5.031, -4.457], [-1.258, 7.55, -4.446], [-1.26, 2.516, -4.438], [1.259, 2.516, -4.447], [1.259, 7.553, -4.442], [0.0, 0.0, -3.561], [0.0, 2.518, -3.561], [-2.518, 2.518, -3.561], [-2.518, 5.036, -3.561], [2.518, 2.518, -3.561], [2.518, 5.036, -3.561], [0.0, 5.036, -3.561], [0.0, 7.553, -3.561], [0.0, 1.259, -2.67], [0.0, 3.777, -2.67], [-2.518, 3.777, -2.67], [-2.518, 6.294, -2.67], [2.518, 3.777, -2.67], [2.518, 6.294, -2.67], [0.0, 6.294, -2.67], [0.0, 8.812, -2.67], [-3.777, 3.777, -1.78], [1.259, 1.259, -1.78], [-1.259, 1.259, -1.78], [-1.259, 3.777, -1.78], [-1.259, 6.294, -1.78], [3.777, 3.777, -1.78], [1.259, 3.777, -1.78], [1.259, 6.294, -1.78], [-3.777, 5.036, -0.89], [1.259, 2.518, -0.89], [-1.259, 2.518, -0.89], [-1.259, 5.036, -0.89], [-1.259, 7.553, -0.89], [3.777, 5.036, -0.89], [1.259, 5.036, -0.89], [1.259, 7.553, -0.89], [-2.518, 2.518, 0.0], [-2.518, 5.036, 0.0], [0.0, 0.0, 0.0], [0.0, 2.518, 0.0], [0.0, 5.036, 0.0], [0.0, 7.553, 0.0], [2.518, 2.518, 0.0], [2.518, 5.036, 0.0], [-2.518, 3.777, 0.89], [-2.518, 6.294, 0.89], [0.0, 1.259, 0.89], [0.0, 3.777, 0.89], [0.0, 6.294, 0.89], [0.0, 8.812, 0.89], [2.518, 3.777, 0.89], [2.518, 6.294, 0.89], [-1.259, 1.259, 1.78], [-1.259, 3.777, 1.78], [-3.777, 3.777, 1.78], [1.259, 1.259, 1.78], [1.259, 3.777, 1.78], [1.259, 6.294, 1.78], [-1.259, 6.294, 1.78], [3.777, 3.777, 1.78], [-1.259, 2.518, 2.67], [-1.259, 5.036, 2.67], [-3.777, 5.036, 2.67], [1.259, 2.518, 2.67], [1.259, 5.036, 2.67], [1.259, 7.553, 2.67], [-1.259, 7.553, 2.67], [3.777, 5.036, 2.67], [0.0, 0.0, 3.561], [0.0, 2.518, 3.561], [-2.518, 2.518, 3.561], [-2.518, 5.036, 3.561], [2.518, 2.518, 3.561], [2.518, 5.036, 3.561], [0.0, 5.036, 3.561], [0.0, 7.553, 3.561], [2.516, 3.777, 4.445], [2.519, 6.294, 4.442], [-2.515, 6.295, 4.445], [-2.514, 3.778, 4.446], [0.001, 8.812, 4.458], [-0.001, 3.775, 4.452], [-0.001, 1.258, 4.453], [0.002, 6.294, 4.456], [-3.76, 3.776, 5.339], [3.762, 3.778, 5.337], [-3.763, 6.298, 5.332], [-1.27, 3.775, 5.34], [1.27, 3.778, 5.338], [-1.273, 6.297, 5.338], [3.763, 6.295, 5.332], [1.277, 6.297, 5.336], [-1.276, 7.555, 6.225], [3.76, 5.039, 6.22], [-3.765, 5.04, 6.224], [-1.276, 2.514, 6.221], [1.276, 7.552, 6.229], [-1.273, 5.036, 6.223], [1.273, 2.519, 6.227], [1.278, 5.038, 6.227], [-0.004, 2.515, 7.064], [-0.004, -0.002, 7.062], [-0.001, 7.557, 7.062], [0.001, 5.035, 7.063], [-2.519, 7.549, 7.17], [2.523, 5.034, 7.171], [-2.519, 5.036, 7.168], [-2.513, 2.516, 7.17], [-0.009, 1.256, 7.915], [-0.001, 6.295, 7.914], [0.002, 3.776, 7.915], [0.001, 8.814, 7.915], [2.517, 6.293, 8.094], [-2.516, 6.292, 8.1], [2.519, 3.774, 8.095], [-2.519, 3.777, 8.095], [1.165, 6.292, 8.904], [1.158, 1.26, 8.905], [1.165, 3.774, 8.902], [-1.169, 1.253, 8.906], [-1.162, 8.812, 8.903], [-1.162, 6.294, 8.908], [1.162, 8.814, 8.903], [-1.165, 3.769, 8.904], [0.81, 7.552, 9.712], [-4.231, 5.035, 9.719], [4.224, 5.033, 9.719], [0.808, 5.034, 9.716], [-0.813, 2.511, 9.716], [-0.807, 7.555, 9.716], [0.799, 2.519, 9.716], [-0.811, 5.031, 9.711], [1.233, 7.542, 10.718], [-3.805, 5.037, 10.725], [3.804, 5.03, 10.725], [-1.233, 2.517, 10.724], [1.219, 5.045, 10.727], [-1.233, 7.562, 10.721], [1.214, 2.51, 10.727], [-1.236, 5.034, 10.716], [1.283, 7.557, 13.632], [-2.743, 5.542, 13.633], [3.298, 3.53, 13.634], [-0.733, 1.512, 13.637], [0.274, 4.537, 13.64], [1.283, 2.522, 14.049], [0.277, 9.574, 14.058], [-1.738, 3.529, 14.059], [2.289, 5.543, 14.06], [-0.732, 6.553, 14.06], [1.283, 7.559, 15.952], [-0.731, 1.516, 15.952], [-2.745, 5.545, 15.952], [3.297, 3.531, 15.953], [0.276, 4.537, 15.953], [0.275, 9.573, 16.642], [1.283, 2.523, 16.639], [-1.739, 3.531, 16.641], [2.29, 5.545, 16.642], [-0.731, 6.552, 16.642], [-0.228, 8.062, 17.734], [0.779, 1.013, 17.735], [2.793, 7.055, 17.734], [1.786, 4.034, 17.735], [-1.235, 5.041, 17.735], [3.8, 5.042, 18.462], [-0.228, 3.027, 18.462], [-3.25, 4.035, 18.462], [0.779, 6.049, 18.462], [-2.243, 7.056, 18.462], [-0.228, 8.063, 20.291], [0.78, 1.014, 20.291], [2.794, 7.056, 20.291], [1.786, 4.035, 20.292], [-1.234, 5.042, 20.291], [3.801, 5.042, 21.02], [-0.227, 3.028, 21.02], [-3.248, 4.035, 21.02], [0.78, 6.049, 21.02], [-2.241, 7.056, 21.02], [3.298, 3.532, 22.112], [-0.731, 1.517, 22.111], [1.284, 7.561, 22.111], [0.276, 4.539, 22.114], [-2.745, 5.546, 22.111]]}, "structure_relaxed_in_r2scan": {"lattice_angstrom": [[5.035, 5.035, 0.0], [-5.035, 5.035, 0.0], [0.339, -1.769, 38.805]], "species": ["Ta", "Ta", "Ta", "Ta", "Ta", "Ta", "Ta", "Ta", "Ta", "Ta", "B", "B", "B", "B", "B", "H", "H", "H", "H", "H", "H", "H", "H", "C", "C", "C", "C", "C", "C", "C", "C", "C", "C", "C", "C", "C", "C", "C", "C", "C", "C", "C", "C", "C", "C", "C", "C", "C", "C", "C", "C", "C", "C", "C", "C", "C", "C", "C", "C", "C", "C", "C", "C", "C", "C", "C", "C", "C", "C", "C", "C", "C", "C", "C", "C", "C", "C", "C", "C", "C", "C", "C", "C", "C", "C", "C", "C", "C", "C", "C", "C", "C", "C", "C", "C", "C", "C", "C", "C", "C", "C", "C", "C", "C", "C", "C", "C", "C", "C", "C", "C", "C", "C", "C", "C", "C", "C", "C", "C", "C", "C", "C", "C", "C", "C", "C", "C", "C", "C", "C", "C", "C", "C", "C", "C", "C", "C", "C", "C", "C", "C", "C", "C", "C", "C", "C", "C", "C", "C", "C", "C", "C", "C", "C", "C", "C", "C", "C", "C", "C", "C", "C", "C", "C", "C", "C", "C", "C", "C", "C", "C", "C", "C", "C", "C", "C", "C", "C", "C", "C", "C", "C", "C", "C", "C", "C", "C", "C", "C", "C", "C", "C", "C", "C", "C", "C", "C", "C", "C", "C", "C", "C", "C", "C", "C", "C", "C", "H", "H", "H", "H", "H", "H", "H", "H", "B", "B", "B", "B", "B", "Ta", "Ta", "Ta", "Ta", "Ta", "Ta", "Ta", "Ta", "Ta", "Ta", "B", "B", "B", "B", "B", "B", "B", "B", "B", "B", "Ta", "Ta", "Ta", "Ta", "Ta", "Ta", "Ta", "Ta", "Ta", "Ta", "B", "B", "B", "B", "B", "B", "B", "B", "B", "B"], "cartesian_positions_angstrom": [[-2.078, 5.301, -15.987], [-1.071, 8.323, -15.986], [0.943, 4.294, -15.986], [1.95, 7.316, -15.986], [-0.064, 1.273, -15.987], [1.95, 2.28, -14.058], [-4.093, 4.294, -14.056], [-1.071, 3.288, -14.058], [2.957, 5.302, -14.055], [-0.064, 6.308, -14.054], [-2.078, 5.301, -13.646], [0.943, 4.294, -13.646], [-1.072, 8.322, -13.644], [1.95, 7.316, -13.644], [-0.064, 1.274, -13.646], [2.517, 6.276, -10.728], [0.002, 3.801, -10.724], [-2.521, 3.797, -10.728], [-0.004, 8.834, -10.726], [-2.518, 6.266, -10.73], [0.002, 1.237, -10.726], [-0.002, 6.275, -10.728], [2.517, 3.799, -10.729], [2.518, 5.846, -9.722], [-0.002, 4.226, -9.717], [-2.52, 4.223, -9.721], [0.002, 0.811, -9.72], [2.517, 4.225, -9.723], [-2.52, 5.843, -9.722], [-0.001, 9.262, -9.72], [-0.003, 5.846, -9.721], [-3.778, 3.867, -8.91], [-1.261, 3.866, -8.911], [3.777, 6.202, -8.912], [1.258, 6.204, -8.914], [-1.262, 6.203, -8.912], [-3.776, 6.206, -8.91], [3.775, 3.869, -8.911], [1.259, 3.866, -8.912], [1.257, 7.552, -8.104], [-1.26, 2.516, -8.105], [-1.259, 7.554, -8.107], [1.257, 2.519, -8.101], [-1.258, 5.035, -7.92], [3.777, 5.036, -7.918], [-3.776, 5.036, -7.92], [1.257, 5.035, -7.922], [-2.519, 2.516, -7.178], [-0.002, 7.552, -7.177], [-2.517, 7.552, -7.178], [-0.003, 2.518, -7.176], [2.516, 5.035, -7.07], [-2.518, 5.034, -7.069], [-5.035, 5.034, -7.068], [-0.0, 5.036, -7.068], [-2.519, 6.308, -6.232], [2.517, 3.761, -6.232], [0.002, 6.309, -6.23], [-2.516, 3.76, -6.232], [0.001, 8.796, -6.23], [2.517, 6.308, -6.232], [-0.002, 1.272, -6.231], [-0.002, 3.762, -6.23], [-1.259, 6.306, -5.343], [1.257, 1.27, -5.341], [1.258, 3.761, -5.342], [-1.26, 3.76, -5.339], [-1.26, 1.272, -5.341], [1.26, 8.794, -5.341], [-1.26, 8.796, -5.342], [1.26, 6.306, -5.34], [-1.259, 5.034, -4.456], [1.259, 5.033, -4.455], [3.777, 5.034, -4.456], [-3.777, 5.032, -4.456], [-1.259, 7.55, -4.447], [-1.259, 2.515, -4.445], [1.259, 2.516, -4.447], [1.259, 7.551, -4.446], [0.0, 0.0, -3.561], [0.0, 2.518, -3.561], [-2.518, 2.518, -3.561], [-2.518, 5.036, -3.561], [2.518, 2.518, -3.561], [2.518, 5.036, -3.561], [0.0, 5.036, -3.561], [0.0, 7.553, -3.561], [0.0, 1.259, -2.67], [0.0, 3.777, -2.67], [-2.518, 3.777, -2.67], [-2.518, 6.294, -2.67], [2.518, 3.777, -2.67], [2.518, 6.294, -2.67], [0.0, 6.294, -2.67], [0.0, 8.812, -2.67], [-3.777, 3.777, -1.78], [1.259, 1.259, -1.78], [-1.259, 1.259, -1.78], [-1.259, 3.777, -1.78], [-1.259, 6.294, -1.78], [3.777, 3.777, -1.78], [1.259, 3.777, -1.78], [1.259, 6.294, -1.78], [-3.777, 5.036, -0.89], [1.259, 2.518, -0.89], [-1.259, 2.518, -0.89], [-1.259, 5.036, -0.89], [-1.259, 7.553, -0.89], [3.777, 5.036, -0.89], [1.259, 5.036, -0.89], [1.259, 7.553, -0.89], [-2.518, 2.518, 0.0], [-2.518, 5.036, 0.0], [0.0, 0.0, 0.0], [0.0, 2.518, 0.0], [0.0, 5.036, 0.0], [0.0, 7.553, 0.0], [2.518, 2.518, 0.0], [2.518, 5.036, 0.0], [-2.518, 3.777, 0.89], [-2.518, 6.294, 0.89], [0.0, 1.259, 0.89], [0.0, 3.777, 0.89], [0.0, 6.294, 0.89], [0.0, 8.812, 0.89], [2.518, 3.777, 0.89], [2.518, 6.294, 0.89], [-1.259, 1.259, 1.78], [-1.259, 3.777, 1.78], [-3.777, 3.777, 1.78], [1.259, 1.259, 1.78], [1.259, 3.777, 1.78], [1.259, 6.294, 1.78], [-1.259, 6.294, 1.78], [3.777, 3.777, 1.78], [-1.259, 2.518, 2.67], [-1.259, 5.036, 2.67], [-3.777, 5.036, 2.67], [1.259, 2.518, 2.67], [1.259, 5.036, 2.67], [1.259, 7.553, 2.67], [-1.259, 7.553, 2.67], [3.777, 5.036, 2.67], [0.0, 0.0, 3.561], [0.0, 2.518, 3.561], [-2.518, 2.518, 3.561], [-2.518, 5.036, 3.561], [2.518, 2.518, 3.561], [2.518, 5.036, 3.561], [0.0, 5.036, 3.561], [0.0, 7.553, 3.561], [2.518, 3.777, 4.446], [2.519, 6.294, 4.445], [-2.518, 6.294, 4.446], [-2.518, 3.777, 4.446], [-0.0, 8.812, 4.457], [-0.001, 3.776, 4.456], [-0.002, 1.259, 4.456], [0.001, 6.294, 4.457], [-3.762, 3.779, 5.341], [3.762, 3.779, 5.342], [-3.763, 6.296, 5.341], [-1.273, 3.777, 5.342], [1.273, 3.779, 5.339], [-1.274, 6.296, 5.342], [3.761, 6.295, 5.342], [1.275, 6.295, 5.341], [-1.274, 7.555, 6.232], [3.762, 5.037, 6.233], [-3.763, 5.038, 6.231], [-1.274, 2.518, 6.232], [1.273, 7.555, 6.23], [-1.274, 5.036, 6.231], [1.272, 2.52, 6.229], [1.272, 5.036, 6.231], [0.0, 2.522, 7.068], [0.0, 0.004, 7.071], [0.0, 7.553, 7.068], [-0.001, 5.037, 7.068], [-2.52, 7.557, 7.176], [2.516, 5.039, 7.177], [-2.519, 5.04, 7.178], [-2.52, 2.519, 7.177], [-0.001, 1.264, 7.92], [0.001, 6.295, 7.921], [0.001, 3.779, 7.922], [0.003, 8.813, 7.918], [2.52, 6.297, 8.105], [-2.517, 6.299, 8.105], [2.518, 3.779, 8.104], [-2.515, 3.779, 8.102], [1.17, 6.297, 8.911], [1.168, 1.263, 8.912], [1.17, 3.783, 8.913], [-1.167, 1.258, 8.914], [-1.166, 8.812, 8.908], [-1.168, 6.294, 8.912], [1.171, 8.813, 8.91], [-1.167, 3.786, 8.913], [0.818, 7.555, 9.723], [-4.223, 5.037, 9.72], [4.226, 5.033, 9.721], [0.81, 5.04, 9.723], [-0.806, 2.523, 9.713], [-0.803, 7.553, 9.716], [0.814, 2.523, 9.723], [-0.81, 5.041, 9.729], [1.243, 7.554, 10.729], [-3.794, 5.038, 10.726], [3.8, 5.034, 10.727], [-1.232, 2.52, 10.72], [1.232, 5.039, 10.732], [-1.231, 7.555, 10.723], [1.242, 2.523, 10.73], [-1.236, 5.041, 10.737], [1.283, 7.56, 13.638], [-2.745, 5.546, 13.637], [3.296, 3.532, 13.637], [-0.732, 1.517, 13.639], [0.275, 4.539, 13.638], [1.282, 2.525, 14.048], [0.276, 9.575, 14.05], [-1.738, 3.532, 14.05], [2.289, 5.546, 14.053], [-0.732, 6.554, 14.049], [1.282, 7.561, 15.979], [-0.732, 1.518, 15.979], [-2.746, 5.546, 15.978], [3.297, 3.532, 15.978], [0.276, 4.539, 15.979], [0.275, 9.575, 16.647], [1.282, 2.525, 16.647], [-1.739, 3.532, 16.647], [2.289, 5.546, 16.647], [-0.732, 6.553, 16.647], [-0.228, 8.064, 17.764], [0.779, 1.014, 17.765], [2.793, 7.057, 17.765], [1.786, 4.036, 17.764], [-1.236, 5.043, 17.764], [3.8, 5.043, 18.486], [-0.228, 3.029, 18.487], [-3.249, 4.036, 18.486], [0.778, 6.05, 18.486], [-2.242, 7.057, 18.487], [-0.229, 8.064, 20.311], [0.779, 1.014, 20.311], [2.793, 7.057, 20.31], [1.786, 4.036, 20.31], [-1.235, 5.043, 20.31], [3.8, 5.043, 21.033], [-0.228, 3.028, 21.033], [-3.25, 4.036, 21.033], [0.779, 6.05, 21.033], [-2.242, 7.057, 21.034], [3.296, 3.532, 22.15], [-0.732, 1.518, 22.15], [1.282, 7.56, 22.15], [0.275, 4.54, 22.15], [-2.746, 5.547, 22.15]]}}], "notes_on_the_results": {"notes": ["at hole barriers under 0.59 eV the Fermi level is inside r²SCAN's own valence band, whose holes may hold the barrier up"]}, "run_times": ["structure search with the learned potential PET-MAD, 2 runs (258 to 260 atoms): 1,720 to 1,777 s each on 16 vCPUs (AMD EPYC).", "r²SCAN relaxation in our DFT code (260 atoms): 272 s on 16 vCPUs (AMD EPYC).", "r²SCAN single point in our DFT code (260 atoms): 630 s on 16 vCPUs (AMD EPYC)."]}